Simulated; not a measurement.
{"formula": "NaZnMoF6", "space_group": "P-31c", "property": "band gap", "method": {"name": "HSE06, without phonons or spin–orbit coupling", "program": "dft", "known_error": "In our one test on a magnet of a 4d or 5d metal HSE06's gap was about 2 eV wider than the measured one, and in 44 magnetic insulators of 3d metals it missed by 0.7 eV on average."}, "notes": ["Whether the gap is direct is judged in the zone of the magnetic cell, which is twice as large as the crystal's primitive cell and folds its bands.", "Excitations within a partly filled d shell can absorb light far below this gap.", "An atomic sphere holds only a third to three quarters of a 4d or 5d ion's spin.", "The remaining notes are on the crystal's structure and ground state.", "The gap in r²SCAN+U may be too narrow, but a U on Mo or W can also open a gap in a crystal that is really a metal.", "r²SCAN+U can choose the wrong magnetic order, or give one to a crystal that really has none."], "caution": "The crystal's structure or ground state is in some doubt; see the notes after the results.", "values": {"band_gap_eV": 4.23, "gap_type": "direct", "least_direct_gap_eV": 4.23, "sizes_of_the_largest_moments_within_atomic_spheres_μB": {"Mo": 1.76}}, "structure": {"cell": {"a": 5.445, "c": 9.375}, "sites": [["Na", "2b", 0, 0, 0], ["Zn", "2c", "1/3", "2/3", 0.25], ["Mo", "2d", "2/3", "1/3", 0.25], ["F", "12i", 0.0045, 0.355, 0.1376]], "relaxed_in": "r²SCAN+U (U = 2.7 eV on Mo)", "starting_structure": "a calculated one from the Alexandria database"}, "ground_state": {"method": "r²SCAN+U", "program": "dft", "energy_above_hull_meV_per_atom": 15, "band_gap_eV": 4.17, "magnetic_order": "antiferromagnetic", "kind_of_order_is_decided_in_this_method": false}, "notes_on_the_results": {"notes": ["The remaining notes are on the crystal's structure and ground state.", "The magnetic order is undecided, since the lowest states are too close to rank with confidence."]}, "run_times": {"this_property": ["HSE06 single point with band energies (36 atoms, 12 k-points, bands at 6 k-points, spin-polarised): 43 s on 16 vCPUs (AMD EPYC).", "PBEsol+U single point (36 atoms, 6 k-points, spin-polarised): 20 s on 4 vCPUs (Intel Xeon).", "HSE06 single point (36 atoms, 12 k-points, spin-polarised): 17 s on 16 vCPUs (AMD EPYC).", "Together these used 17 vCPU-minutes."]}}